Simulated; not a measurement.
{"formula": "ScPd2Ag", "space_group": "P4/mmm", "property": "vacancy", "of": {"defect": "Pd vacancy", "charge": 0}, "method": {"name": "r²SCAN supercell, relaxed in a fixed cell", "program": "dft", "known_error": "In 25 pure metals the vacancy's energy was 0.3 eV from the measured one on average and up to 1.1 eV off; no alloy or metallic compound was checked, and of magnetic compounds only two oxides, whose O vacancies were 0.3 and 0.9 eV too high."}, "notes": ["It is in a supercell of 48 atoms that repeats every 9.6 Å.", "In the compound the chemical potential of Pd is at most its element's, and wherever it is lower, the vacancy costs less by as much."], "values": {"formation_energy_with_its_atom_put_in_its_element_eV": 2.11, "the_same_with_no_atom_moved_eV": 2.16, "element_as": "fcc Pd (space group Fm-3m, ferromagnetic in r²SCAN, unlike the real metal; the moments lower that metal by about 10 meV per Pd atom)", "change_of_net_moment_muB": 0.0}, "structure": {"cell": {"a": 4.134, "c": 3.801}, "sites": [["Sc", "1a", 0, 0, 0], ["Pd", "2e", 0, 0.5, 0.5], ["Ag", "1c", 0.5, 0.5, 0]], "relaxed_in": "r²SCAN", "starting_structure": "a calculated one from the Alexandria database"}, "ground_state": {"method": "r²SCAN", "program": "dft", "energy_above_hull_meV_per_atom": 11, "magnetic_order": "none"}, "notes_on_the_results": {"notes": ["Relaxing moves the nearest atoms: 4 Sc by 0.04 Å inwards; 4 Ag by 0.06 Å inwards; 4 Pd by 0.04 Å outwards.", "A learned potential (PET-OMat) gave DFT its first guess, and found no other low minimum by pushing the atoms around this vacancy."]}, "run_times": {"this_property": ["The learned potential PET-OMat, relaxations of a supercell with a vacancy (47 atoms, 1 defect position): 24 s on 16 vCPUs (Intel Xeon).", "r²SCAN relaxation in a fixed cell, 2 runs (3×3×3 k-mesh, 4 steps): 40 s (47 atoms) and 49 s (48 atoms) on 16 vCPUs.", "r²SCAN single point, 5 runs: from 30 s (4 atoms, 2,520 k-points) to 4.8 min (47 atoms, 210 k-points) on 16 vCPUs (Intel Xeon), summing to 8.4 min.", "r²SCAN single point (4 atoms, 324 k-points): 11 s on 4 vCPUs (Intel Xeon).", "Together these used 2.8 vCPU-hours.", "Its runs, timed or not, include those on the perfect crystal, but not any shared ones behind its element's energy."]}}